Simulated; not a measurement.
{"formula": "K2AgPuCl8", "space_group": "P2/m", "property": "band gap", "method": {"name": "HSE06, without phonons or spin–orbit coupling", "program": "dft", "known_error": "We have no test on such magnets, and in our tests on four magnetic dioxides of actinides HSE06 missed the measured gap by 0.3 eV on average."}, "notes": ["The least direct gap is taken within one spin.", "Spin–orbit coupling, which is left out, splits a partly filled f shell, and may change this gap markedly.", "Coordinates of k are in the reciprocal axes of the conventional cell.", "The remaining notes are on the crystal's structure and ground state.", "A partly filled 5f shell has several states in r²SCAN, and a calculation can end in one that is up to 0.1 eV per atom above the lowest, with another gap and another ranking of the magnetic orders.", "r²SCAN puts the filled 5f levels of plutonium too high and the empty ones too low, so the real gap may be much wider than r²SCAN's, as it was by 1.5 to 2 eV in our tests of three dioxides.", "r²SCAN+rVV10 can choose the wrong magnetic order, or give one to a crystal that really has none."], "caution": "The crystal's structure or ground state is in some doubt; see the notes after the results.", "structure": {"cell": {"a": 6.464, "b": 8.332, "c": 6.687, "beta": 93.26}, "sites": [["K", "2i", 0, 0.2378, 0], ["Ag", "1g", 0.5, 0, 0.5], ["Pu", "1h", 0.5, 0.5, 0.5], ["Cl", "2m", 0.3056, 0, 0.1889], ["Cl", "2n", 0.2891, 0.5, 0.1606], ["Cl", "4o", 0.2685, 0.2658, 0.622]], "relaxed_in": "r²SCAN+rVV10", "starting_structure": "a calculated one from the Alexandria database"}, "values": {"band_gap_eV": 1.37, "gap_type": "between opposite spins", "valence_top_at": "zone-boundary point k = (0, 0.5, 0.5)", "conduction_bottom_at": "Γ", "least_direct_gap_eV": 1.56, "least_direct_gap_at": "zone-boundary point k = (0, 0, 0.5)", "band_gap_with_spin_orbit_eV": null}, "ground_state": {"method": "r²SCAN+rVV10", "program": "dft", "energy_above_hull_meV_per_atom": 85, "band_gap_eV": 0.4, "band_gap_with_spin_orbit_eV": 0.39, "magnetic_order": "ferrimagnetic", "kind_of_order_is_decided_in_this_method": false}, "notes_on_the_results": {"notes": ["The valence top is in the minority spin, and the conduction bottom in the other.", "HSE06 with spin–orbit coupling isn't set up here for magnets. The change that the coupling makes in r²SCAN+rVV10 would leave a gap of 1.36 eV, but what it does to this partly filled shell there needn't hold in HSE06.", "The remaining notes are on the crystal's structure and ground state.", "The ground state's moments on plutonium are the spins alone, without the orbital moments that spin–orbit coupling brings. The real moments on plutonium, and their order, may be quite different, or they may vanish.", "The magnetic order is undecided, since the lowest states are too close to rank with confidence.", "A run with spin–orbit coupling can settle in several states, so it was started both afresh and from the saved density of a run without the coupling. The start from the density gives the values with the coupling, since it ended 170 meV per Pu atom below the fresh start, which had a gap of 0.30 eV. These starts can't rule out a still lower state. Each run that read the density was on the DFT code, and its time includes a repeat of the run that saved it."]}, "run_times": {"this_property": ["HSE06 single point with band energies, 2 runs (12 atoms, 24 k-points, bands at 6 k-points, spin-polarised): 4.3 to 5.6 min each on 16 vCPUs (Intel Xeon).", "PBEsol+U single point, 2 runs (12 atoms, 8 k-points, spin-polarised): 16 to 19 s each on 4 vCPUs (Intel Xeon).", "PBEsol+U search for the lowest filling of the orbitals (12 atoms, 8 k-points, spin-polarised, light settings): 45 s on 4 vCPUs (Intel Xeon).", "Together these used 2.7 vCPU-hours."]}}